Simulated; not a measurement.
{"formula": "Sc6NiGe2", "space_group": "P-62m", "property": "plasma frequency and Fermi velocity", "method": {"name": "r²SCAN", "program": "The DFT code and BoltzTraP2 26.3.1", "known_error": "In our tests on 28 metals, its plasma frequencies missed the measured ones by 13% in the median and were mostly too high, most of all in the magnets Fe and FeSn, at 1.7 and 2.6 times the measured."}, "notes": ["BoltzTraP2 interpolated the bands from 108 irreducible k-points. The sums over the Fermi surface are at 300 K, without spin–orbit coupling. The plasma frequency is Drude's, unscreened. All electrons are taken to have one mean free path λ, which isn't calculated. Correlations that make electrons heavier are left out.", "These are the figures of the magnetic order that is given, and can change much with that order.", "The remaining notes are on the crystal's structure and ground state.", "r²SCAN can give a metal moments that are too large, or that the real one lacks, and can choose the wrong order."], "values": {"plasma_frequency_eV": 2.35, "rms_fermi_velocity_1e5_m_per_s": 2.51, "resistivity_times_mean_free_path_1e-16_ohm_m2": 26.1, "lowest_plasma_frequency_eV": 1.33, "highest_plasma_frequency_eV": 3.6, "resistivity_times_mean_free_path_along_best_axis_1e-16_ohm_m2": 12.5, "resistivity_times_mean_free_path_along_worst_axis_1e-16_ohm_m2": 57.1, "spin_polarisation_of_current_percent": 5}, "structure": {"cell": {"a": 7.433, "c": 3.782}, "sites": [["Sc", "3f", 0.4059, 0, 0], ["Sc", "3g", 0.7512, 0, 0.5], ["Ni", "1a", 0, 0, 0], ["Ge", "2d", "1/3", "2/3", 0.5]], "relaxed_in": "r²SCAN", "starting_structure": "a calculated one from the Open Quantum Materials Database"}, "ground_state": {"method": "r²SCAN", "program": "dft", "energy_above_hull_meV_per_atom": 43, "magnetic_order": "ferromagnetic"}, "notes_on_the_results": {"notes": ["The plasma frequency is 1.33 eV in the ab plane and 3.60 along c, with a root mean square of 2.35.", "The resistivity times λ is 57.1 × 10⁻¹⁶ Ω m² in the ab plane and 12.5 along c, with a harmonic mean of 26.1.", "The mean plasma frequency is 1.70 eV for the majority spin and 1.61 eV for the minority spin, which add in squares. In these sums the two spins have 0.58 and 0.09 states per eV and atom, with root-mean-square velocities of 1.96 and 4.74 × 10⁵ m/s. With one relaxation time, the current's spin polarisation is 5%, in favour of the majority spin."]}, "run_times": {"this_property": ["r²SCAN single point with band energies, 3 runs (9 atoms, 637 k-points, spin-polarised): from 23 s (bands at 56 k-points) to 44 s (bands at 320 k-points) on 16 vCPUs (AMD EPYC), summing to 95 s.", "BoltzTraP2, band interpolation and Boltzmann transport, 2 runs (9 atoms): 5 s (14 bands, 56 irreducible k-points) and 6 s (15 bands, 108 irreducible k-points) on 4 vCPUs (AMD EPYC).", "Together these used 26 vCPU-minutes."]}}